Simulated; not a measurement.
{"formula": "YSc3O6", "space_group": "P2_1/m", "property": "point defect", "of": {"defect": "interstitial Y"}, "method": {"name": "HSE06 supercell at one k-point, with the atoms held where r²SCAN left them after a search in PBEsol, and corrected for its size", "program": "VASP 6.6.1, with our DFT code for the band gap and the permittivities, and pydefect 0.10.1 for the correction", "known_error": "This sort of defect wasn't checked systematically, but donors' levels deeper than 0.1 eV were 0.3 eV from measured ones on average, and anion vacancies' 0.5 eV."}, "notes": ["Charges from +3 to +1 were calculated, in a supercell of 80 atoms whose images lie 10.2 Å apart. There, at one mean-value k-point, away from Γ, VASP relaxed six defect structures with PBEsol, and then, with r²SCAN, the best at each charge that the defect held. A relaxation stops, often at its first step in the second functional, once it is predicted to gain under 4 meV more in the first or 8 meV in the second, and that gain is counted. One that runs out of steps may have up to 50 meV left. The size correction (after Kumagai and Oba) uses a static permittivity of 18 to 22 by axis.", "Only its likeliest places were calculated, so a lower one may have been missed. Only the nearest neighbours are listed, so longer bonds may be left out.", "The remaining notes are on the crystal's structure and ground state.", "The gap in r²SCAN is typically 20 to 30% too narrow, by our tests."], "caution": "Some of these results are doubtful; see the notes after them.", "values": {"host_band_gap_eV": 4.27, "stable_charges": null, "transition_levels": [{"charges": "+3/+2", "above_valence_band_eV": null, "below_conduction_band_eV": null}, {"charges": "+2/+1", "above_valence_band_eV": null, "below_conduction_band_eV": null}, {"charges": "+1/0", "above_valence_band_eV": null, "below_conduction_band_eV": null}]}, "structure": {"cell": {"a": 8.65, "b": 3.183, "c": 8.791, "beta": 108.04}, "sites": [["Y", "2e", 0.0567, 0.25, 0.1948], ["Sc", "2e", 0.1676, 0.25, 0.5907], ["Sc", "2e", 0.4519, 0.25, 0.3308], ["Sc", "2e", 0.677, 0.25, 0.0091], ["O", "2e", 0.1179, 0.25, 0.9559], ["O", "2e", 0.3975, 0.25, 0.5584], ["O", "2e", 0.465, 0.25, 0.102], ["O", "2e", 0.7219, 0.25, 0.7703], ["O", "2e", 0.7949, 0.25, 0.2573], ["O", "2e", 0.9243, 0.25, 0.5924]], "relaxed_in": "r²SCAN", "starting_structure": "a calculated one from the Alexandria database"}, "ground_state": {"method": "r²SCAN", "program": "our DFT code", "energy_above_hull_meV_per_atom": 42, "magnetic_order": "none"}, "notes_on_the_results": {"notes": ["VASP then ran HSE06 on three of the defect's structures and on the perfect cell, with the atoms held. Those are the states that were stable in r²SCAN or might become so, and the hybrid hasn't tested any other charge. The valence-band top is the perfect cell's highest level, moved by r²SCAN's step from its k-point to the true top, and the gap of 4.3 eV is HSE06's by our DFT code.", "As the Fermi level rises through the gap, the defect's charge seems to go from +3 to +2, then +1, then 0. (+3/+2) isn't settled: at a charge of +2, the study in r²SCAN, with self-interaction taken out, traps its electron, and the hybrid binds it less than that study does, and by under 0.6 eV if at all, on a structure from that study. (+2/+1) isn't settled: at a charge of +2, the study in r²SCAN, with self-interaction taken out, traps its electron, and the hybrid binds it less than that study does, and by under 0.6 eV if at all, on a structure from that study. (+1/0) isn't settled: at a charge of +1, a further electron may well be held like the one before it, but this method can't show by how much. It isn't known whether the defect can turn negative.", "Counting from the valence-band top, the study from r²SCAN's energies, in the same gap, has (+3/+2) at 3.55 eV; (+2/+1) not settled; (+1/0) not settled. That study's energy at a charge of +2 isn't plain r²SCAN's, whose self-interaction tends to spread a carrier. The trapped electron's energy is taken from its orbital, as calculated in the same structure without that carrier. Not all of that study's levels are settled.", "At a charge of +3, it has 6 O at 2.13 to 2.25 Å.", "With self-interaction taken out, the study in r²SCAN traps an electron 0.72 eV from the conduction-band bottom, at a charge of +2. Methods can differ by half an eV or more on such a carrier, even on one structure.", "These further numbers aren't settled. A state at a charge of +2 isn't counted, since a carrier is bound less than in r²SCAN with its self-interaction taken out. If it is counted, then by HSE06's own states, at +3 and +2, (+3/+2) lies 0.40 eV below the conduction-band bottom. At a charge of +2 another structure lies 0.01 eV lower, but there a carrier has a wide orbital, which in so small a cell gains too much by exchange with itself.", "HSE06 often makes so wide a gap too narrow, by a few tenths of an eV or, in the widest, by over 2 eV, so levels may lie further from one edge or both than is given, and one just inside the true gap may be missed."]}, "run_times": {"this_property": ["Our DFT code, r²SCAN single point (20 atoms, 48 k-points): 11 s on 4 vCPUs (Intel Xeon 6975P-C).", "Our DFT code, HSE06 single point (20 atoms, 30 k-points): 38 s on 16 vCPUs (Intel Xeon).", "Our DFT code, r²SCAN single point with band energies (20 atoms, 84 k-points, bands at 4 k-points): 5 s on 16 vCPUs (AMD EPYC).", "Our DFT code, r²SCAN DFPT Γ-point phonons, permittivity and Born charges with their ground state (20 atoms, 48 k-points, further k-points of its own for the field's response): 5 s on one H100 GPU.", "pydefect, finite-size charge corrections, 17 runs: 2 to 7 s each on 4 vCPUs, summing to 63 s.", "Its runs, timed or not, include those on the perfect crystal, and the semilocal search for the defect's structures."]}}